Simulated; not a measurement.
{"formula": "KNaS", "space_group": "Pnma", "property": "point defect", "of": {"defect": "Cl on S's site"}, "method": {"name": "r²SCAN supercell at one k-point, searched from several starting structures in PBEsol, corrected for its size, and set against HSE06's band edges", "program": "VASP 6.6.1, with our DFT code for the band edges and the permittivity, and pydefect 0.10.1 for the correction"}, "notes": ["Charges from +1 to −1 were calculated, in a supercell of 48 atoms whose images lie 11.4 Å apart. There, at one mean-value k-point, away from Γ, VASP relaxed ten defect structures with PBEsol, and then, with r²SCAN, the best at each charge that the defect held. A relaxation stops, often at its first step in the second functional, once it is predicted to gain under 4 meV more in the first or 8 meV in the second, and that gain is counted. One that runs out of steps may have up to 50 meV left. The size correction (after Kumagai and Oba) uses a static permittivity of 7.4 to 8.1 by axis.", "Aligned by the mean electrostatic potential, HSE06's valence-band top lies 0.43 eV below r²SCAN's, and its conduction-band bottom 0.04 eV below r²SCAN's, whose gap is 3.23 eV with the supercell's settings. Unless it is said below, a deep level stays put while those edges move, so its depth changes by that edge's shift.", "The remaining notes are on the crystal's structure and ground state.", "The gap in r²SCAN is typically 20 to 30% too narrow, by our tests."], "caution": "Some of these results are doubtful; see the notes after them.", "values": {"host_band_gap_eV": 3.62, "stable_charges": [1, 0], "further_charges_may_be_stable": true, "transition_levels": [{"charges": "+1/0", "above_valence_band_eV": 3.54, "below_conduction_band_eV": 0.07, "kind": "shallow donor"}], "formation_energy_with_fermi_level_at_valence_band_top_eV": {"+1": -2.06, "0": 1.48}, "formation_energy_with_fermi_level_in_mid_gap_eV": -0.25, "growth_for_these_energies": {"favours_the_defect": "most", "chemical_potentials_from_elements_at_0_K_eV": {"Cl": -4.41, "S": -3.82}, "in_equilibrium_with": ["elemental Na", "solid KCl from the Materials Project"]}}, "structure": {"cell": {"a": 7.783, "b": 4.632, "c": 8.297}, "sites": [["K", "4c", 0.0121, 0.25, 0.1845], ["Na", "4c", 0.146, 0.25, 0.5757], ["S", "4c", 0.282, 0.25, 0.8953]], "relaxed_in": "r²SCAN", "starting_structure": "a calculated one from the Materials Project"}, "ground_state": {"method": "r²SCAN", "program": "our DFT code", "energy_above_hull_meV_per_atom": 0, "magnetic_order": "none"}, "notes_on_the_results": {"notes": ["The level (+1/0) is shallow: no deeper state of its electron was found by a search that began in PBEsol, and a hydrogen-like model with a calculated band mass of 0.32 free-electron masses binds it by roughly 0.073 eV.", "At a charge of +1, it has 4 Na at 2.94 to 3.00 Å and 5 K at 3.31 to 3.45 Å, where S had 4 Na at 2.81 to 2.86 Å and 5 K at 3.19 to 3.32 Å.", "At a charge of −1 the extra electrons spread widely from each of the search's usual starting structures that settled in PBEsol, whose conduction band lies too low. So four distorted starting structures were relaxed again at a k-point where that band lies 0.77 eV higher. None gave a settled structure with those electrons localised in the gap. A DX centre isn't ruled out.", "Cl₂ is taken as no richer than at 1000 K and 1 bar, and all else is at 0 K. With the Fermi level less than 2.06 eV above the valence-band top its energy is below zero, so it would form until it had pushed the Fermi level back.", "Only the nearest neighbours are listed, so longer bonds may be left out. HSE06 often makes so wide a gap too narrow, by a few tenths of an eV or, in the widest, by over 2 eV, so levels may lie further from one edge or both than is given, and one just inside the true gap may be missed. The edges' error also passes into the formation energies of charged states, and of those with a shallow or localised carrier."], "on_the_method": {"known_error": "Twenty donors' levels were 0.15 eV from measured ones on average, but the seven deeper than 0.1 eV were 0.4 off and the worst 1.4; formation energies were 0.5 eV off for Schottky and Frenkel pairs, nearly all in halides, and a like calculation of neutral oxygen vacancies was 0.8 eV off."}}, "run_times": {"this_property": ["Our DFT code, r²SCAN single point (12 atoms, 45 k-points): 6 s on 4 vCPUs (Intel Xeon Platinum 8488C).", "Our DFT code, HSE06 single point (12 atoms, 16 k-points): 25 s on 16 vCPUs (Intel Xeon).", "Our DFT code, r²SCAN single point with band energies (12 atoms, 72 k-points, bands at 4 k-points): 12 s on 4 vCPUs (Intel Xeon).", "Our DFT code, r²SCAN DFPT Γ-point phonons, permittivity and Born charges with their ground state (12 atoms, 45 k-points, further k-points of its own for the field's response): 42 s on 4 vCPUs (AMD EPYC 9R45).", "pydefect, finite-size charge corrections, 9 runs: 2 to 3 s each on 4 vCPUs (AMD EPYC), summing to 19 s.", "Its runs, timed or not, include those on the perfect crystal, and any on an element, but not those behind its hull of competing phases."]}}